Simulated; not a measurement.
{"formula": "Ru6Ga5Ge", "space_group": "Cmmm", "property": "Mössbauer parameters", "of": {"nucleus": "99Ru"}, "method": {"name": "r²SCAN", "program": "dft", "known_error": "In our tests its isomer shifts missed 11 measured ones by 0.06 mm/s on average, of a range of 1.9."}, "notes": ["The parameters are for atoms at rest. Velocities are for the γ ray of 89.4 keV. The coupling is eQVzz, for the excited level's tabulated quadrupole moment Q of +231 mb (Stone, IAEA, INDC(NDS)-0833, 2021). A site's number counts its element's sites in the structure's order.", "The isomer shift is against Ru metal, from the density at the nucleus by a straight line that is fitted to the measured shifts of 11 sites. Four of those are complex ions, which we calculated in salts of our own choice. We haven't compared this nucleus's calculated couplings with measured ones.", "Where the asymmetry is near 1, the signs and Vzz's axis say little."], "values": {"sites": {"Ru1": {"isomer_shift_mm_per_s": -0.6, "quadrupole_coupling_mm_per_s": 0.05, "Vzz_1e21_V_per_m2": 0.68, "asymmetry": 0.35, "Vzz_axis": "along c"}, "Ru2": {"isomer_shift_mm_per_s": -0.59, "quadrupole_coupling_mm_per_s": 0.06, "Vzz_1e21_V_per_m2": 0.78, "asymmetry": 0.89, "Vzz_axis": "along its bonds to Ga and Ge"}}, "mean_isomer_shift_mm_per_s": -0.59}, "structure": {"cell": {"a": 4.239, "b": 12.725, "c": 5.997}, "sites": [["Ru", "4k", 0, 0, 0.2571], ["Ru", "8n", 0, 0.336, 0.2503], ["Ga", "2b", 0.5, 0, 0], ["Ga", "4i", 0, 0.1665, 0], ["Ga", "4j", 0, 0.1707, 0.5], ["Ge", "2c", 0.5, 0, 0.5]], "relaxed_in": "r²SCAN", "starting_structure": "a calculated one from the Alexandria database"}, "ground_state": {"method": "r²SCAN", "program": "dft", "energy_above_hull_meV_per_atom": 0, "magnetic_order": "none"}, "notes_on_the_results": {"notes": ["At Ru1, a coarser mesh of k-points changes the quadrupole coupling by 0.01 mm/s.", "At Ru2, a coarser mesh of k-points changes the quadrupole coupling by 0.01 mm/s.", "By Löwdin's projections, Ru1's d orbitals hold 7.53 electrons, and dxy + dx²−y² − (dxz + dyz)/2 − dz² is 0.00, with z along the axis of Vzz; Ru2's d orbitals hold 7.55 electrons, and dxy + dx²−y² − (dxz + dyz)/2 − dz² is +0.02, with z along the axis of Vzz. These counts move charge from anions to cations, so they compare only between sites with like neighbours, and to about 0.03 electron. A positive imbalance makes Vzz more positive, but uneven p orbitals, which aren't counted, often outweigh it."]}, "run_times": {"this_property": ["r²SCAN single point with electric field gradients (12 atoms, 1,152 k-points): 20 s on 16 vCPUs (AMD EPYC).", "r²SCAN single point with electric field gradients (12 atoms, 540 k-points): 35 s on 4 vCPUs (AMD EPYC).", "r²SCAN single point (12 atoms, 540 k-points): 82 s on 4 vCPUs (AMD EPYC).", "Together these used 13 vCPU-minutes."]}}